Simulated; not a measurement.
{"formula": "MnRu2Ir5", "space_group": "I4/mmm", "property": "optical response and colour of a metal", "method": {"name": "r²SCAN", "program": "dft", "known_error": "In our tests on 21 metals, its reflectance near 633 nm missed the measured one by 4 percentage points in the median, but by 19 to 28 in copper, TiN and AuAl₂, and in an earlier test by 38 in VN."}, "notes": ["The spectrum is that of independent particles, without local fields or spin–orbit coupling. The free electrons' damping isn't calculated, but taken as 0.1 eV. The transitions between bands are smeared by 0.1 eV, and their lifetimes, which would smooth peaks and dips, are left out.", "A reflectance is a flat surface's at normal incidence, and the colour is that of its mirror reflection in daylight. They and ε are means over polarisations. The film is free-standing and has that mean ε, and the sunlight is AM1.5G. The sphere is far smaller than the wavelength, and a value for a range is a mean over photon energy.", "These are the figures of the magnetic order that is given, and can change much with that order. The plasma energy and colour can be far off if the moments are false.", "The lowest plasmon is taken as the first energy at which ε₁ rises through zero with an ε₂ under 2, or under 5 if that zero is sharp.", "The remaining notes are on the crystal's structure and ground state.", "r²SCAN can give a metal moments that are too large, or that the real one lacks, and can choose the wrong order."], "structure": {"cell": {"a": 3.808, "c": 15.34}, "sites": [["Mn", "2a", 0, 0, 0], ["Ru", "4e", 0, 0, 0.2491], ["Ir", "2b", 0, 0, 0.5], ["Ir", "8g", 0, 0.5, 0.127]], "relaxed_in": "r²SCAN", "starting_structure": "a calculated one from the Alexandria database"}, "values": {"unscreened_plasma_energy_of_free_electrons_eV": 5.73, "least_unscreened_plasma_energy_over_polarisations_eV": 4.26, "polarisation_of_plasmon_and_onset": "across c", "lowest_plasmon_eV": null, "interband_onset_eV": null, "reflectance_percent": {"450 nm": 71, "550 nm": 72, "633 nm": 73, "650 nm": 73}, "permittivity_at_633_nm": {"ε1": -18, "ε2": 43}, "interband_ε2": {"0.5 eV": 214, "0.75 eV": 135, "1 eV": 93, "1.25 eV": 65, "1.5 eV": 51, "2 eV": 42, "3 eV": 24, "5 eV": 6.8}, "plasmonic_quality_−ε1/ε2_at_633_nm": 0.41, "colour_CIELAB": {"L*": 88, "a*": 0, "b*": 1, "C*": 1}, "sunlight_absorbed_by_an_opaque_piece_percent": 24, "daylight_through_a_10_nm_film_percent": 9, "width_of_hyperbolic_range_eV": 0.0, "absorption_of_a_small_sphere_in_water_um2_per_um3": {"400 to 700 nm": 7.1, "700 to 1350 nm": 2.1}, "mean_interband_ε2_from_800_to_2500_nm": 103}, "ground_state": {"method": "r²SCAN", "program": "dft", "energy_above_hull_meV_per_atom": 14, "magnetic_order": "ferromagnetic"}, "notes_on_the_results": {"notes": ["The free electrons' plasma energy is 5.73 eV (6.3 across c and 4.3 along c). The plasmon is given for light polarised across c, where the crystal conducts best. That polarisation's ε₁ first rises through zero at 9.31 eV, but with an ε₂ of 3.3 that is too damped to count as a plasmon. With such a loss a zero counts only if its width is under a fifth of its energy, and this one's width is more than that energy. That polarisation has no plasmon up to 24 eV.", "For light polarised across c, the ε₂ of the transitions between bands is already over 1 at 0.3 eV, the lowest energy that is looked at, so no onset is given.", "At 633 nm, depending on the polarisation, it reflects 74% across c and 71% along c, a contrast of 3 points.", "The absorption of a small sphere of it in water has no strong, clear peak between 0.5 and 5 eV, but rises to 46 μm² per μm³ by 5 eV. The sphere's plasmon needs ε₁ near −3.5 and a small ε₂.", "From 0.33 eV to 0.54 eV, ε₁ is negative for one polarisation and positive for another. But to count as hyperbolic it has to be larger in size than ε₂ in both, and no such range is 0.05 eV wide. Within that stretch it comes nearest at 0.44 eV, where ε is −155 + 278i across c and 27 + 242i along c."]}, "run_times": {"this_property": ["r²SCAN single point with independent-particle optics (8 atoms, 800 k-points, 400-point k-mesh for the optics, 146 bands, k·p interpolation between the k-points, spin-polarised): 2.6 min on 4 vCPUs (AMD EPYC)."]}}